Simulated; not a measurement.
{"title": "A matched pair for the selective deposition of HfO₂: HfCl₄, with no inhibitor, on Mo₂N(001) and on SiO₂", "precursor": "HfCl₄ [hafnium tetrachloride]", "series": ["Selective deposition: HfCl₄ [hafnium tetrachloride], with no inhibitor, on two surfaces. The first is each member in turn, and the second is amorphous SiO₂ with 4.1 OH per nm²", "Selective deposition: each precursor, with no inhibitor, on two surfaces. The first is bare β-Mo₂N(001), and the second is amorphous SiO₂ with 4.1 OH per nm²"], "method": "Plane-wave PAW DFT, on periodic slabs. Learned potentials quenched any glass and proposed the poses and paths, and r²SCAN+rVV10 refined the lowest, so it gives the structures, bond lengths and charges. The other functionals' energies are single points on those structures, with hybrids only where the slab has a gap. A lower pose or path may exist, and only a few sorts of first reaction were searched.", "known_errors": "Such calculations failed our test of whether they predict a measured selectivity. A kinetic rule, which we fixed beforehand, turned their energies into a call of growth on one surface, on the other, or with no selectivity. It was right for 22 of 50 published cases (44%), where always saying “no selectivity” is right for 25. Of the 25 selective cases it got 6 and had 3 backwards, and it called 9 of the other 25 selective. Where all the functionals agreed it was right for 19 of 38. On 24 further cases it got 11, as does that same guess. This tests the slabs, the energies and that rule together, and says nothing of any one energy's accuracy. The simpler comparisons of rates that are given here weren't tested themselves, and neither they nor the methods' agreement should be read as a forecast of whether or where a film grows. Each surface is one small, ideal patch, which is taken to stay as it is. A rate is that of the most reactive site that was found, however scarce, so a face with few such sites can seem as reactive as one with many. Steps, grain boundaries, dirt, later reactions, the precursor's decomposition in the gas and the growth of nuclei are left out, so a ratio of first steps' rates isn't a film's selectivity. This method's transition states missed our check against measurements: r²SCAN+rVV10 put 18 of 19, mostly of small molecules on silicon and metals, lower against the gas than experiments do, and was off by 0.38 eV on average (76% of their mean size, or 3.7 decades in a rate at 250 °C), and rev-vdW-DF2 by 0.30 eV (59%). A second check judged r²SCAN+rVV10's mean errors by pass marks that we fixed beforehand. Its measurements are mostly of small molecules, and its desorptions mostly of weakly bound ones, near 200 K. The 55 free-energy barriers to desorption from metals were 22% off, mostly too high, which passes, but is no better than guessing one value for all (rev-vdW-DF2 was 30% off, mostly too low, and misses). Without Au and Ag r²SCAN+rVV10's error is 32%, which would miss. The 31 on bare oxides and graphite were 18% off, which passes (rev-vdW-DF2 was 29% off, and misses). The 20 prefactors of desorption were 1.5 decades off, mostly too high, which only just passes, but is no better than guessing one value for all. The 16 free-energy barriers to a first reaction on metals were 26% off, mostly too low, which misses (rev-vdW-DF2 was 26% off, mostly too low, and misses). The 14 free-energy barriers to a layer's decomposition on metals were 51% off, mostly too high, which misses, and is no better than guessing one value for all (rev-vdW-DF2 was 50% off, and misses). The worst was four times too high, in a perfect layer that left its fragments no free site, and 3 more layers gave no value. The 10 chances that a precursor reacts at a collision were 4.2 decades off, too high in 8, which misses, and is no better than guessing one value for all (rev-vdW-DF2 was 4.0 decades off, too high in 8, and misses). About half of those references are our estimates from the dose that saturates a face, whereas the calculation is for its best site. The 12 chances that H₂ or CH₄ reacts at a collision with a metal were 1.6 decades off, too high in 12, which passes (rev-vdW-DF2 was 1.0 decades off, too high in 10, and passes). The 43 full layers' densities were 27% off, which misses. On metals the outcome was right for 42 of 43 molecules that react on heating, and 18 of 27 that leave whole, which misses. Another 5 of its slowest cases hadn't ended. No rate was checked for a precursor of Mo, Ru or Hf, on a native oxide, or for any precursor on a layer. The Mo₂N(001) slab isn't in its lowest form. The values here count from the slab as it was prepared, unless they say otherwise. The SiO₂ slab isn't in its lowest form. The values here count from the slab as it was prepared, unless they say otherwise.", "definitions": "Energies are electronic ones, in eV, with no zero-point term. A binding energy, a top and a reaction energy count from the surface and the molecule apart, and are negative where they lie lower. A reaction's top is its highest saddle, or what stands in for one, and its products may lie higher still. Its barrier is that top above the whole molecule's bound state, as it's given. No barrier was searched between that state and the gas or a path's start, so the desorption barrier is taken as the binding's size. A reaction's values are those of the site where its path was followed, and its product may lie lower at another. A table of the fastest reaction's rates takes each method's own fastest at each temperature. A star marks what is bound to the surface, and ·H a molecule or ligand that has taken up a hydrogen.", "rates": {"about": "Rates are by transition-state theory, from each named method's energies on r²SCAN+rVV10's structures, with a value for each temperature. The spread is the range of the methods' logarithms. rev-vdW-DF2 and optB88-vdW are close kin, so their agreement shows little. Gases are ideal, with their translation, rigid rotation, symmetry number and spin. Calculated vibrations are r²SCAN+rVV10's harmonic ones, of the whole molecule and of the surface's light atoms that it engages. A small imaginary one counts as real, and any under 50 cm⁻¹ is raised to that. Every site is taken to cover 0.2 nm², to match the calculated one, to ignore its neighbours and to trap each molecule that strikes it while it's empty. Desorption follows from that by detailed balance. “At once” marks a constant over kT/h, about 10¹³ s⁻¹, where this theory fails and no spread is given. A reaction's rate is how fast an unreacted site is converted for good, if that were its only reaction. A product can fall back until its by-product leaves, or until a further step uses it up, which is assumed to take a second. Only the time that a site spends unreacted is counted, so a rate can exceed that step's. The rate includes the wait for a molecule, so it can't exceed the collisions, and methods that all reach that limit may still differ on the barrier. Tunnelling, other conformers and a weakly bound molecule's free gliding are left out, so the spread isn't the whole error. These are single steps on an ideal face, and not rates of growth.", "celsius": [150, 250, 350], "pressures_Pa": {"precursor": 10}}, "surfaces": {"Mo₂N(001)": {"is": "bare β-Mo₂N(001)", "note": "In r²SCAN+rVV10 this slab is slightly lower with weak magnetic moments, which may be an artefact of the functional.", "work_function_eV": {"r²SCAN+rVV10": 3.78}}, "SiO₂": {"is": "amorphous SiO₂ with 4.1 OH per nm²", "note": "This is one patch of 1.5 nm² of one glass, whose sites differ from each other and from other patches'. It has strained small rings, and hollows about 5 Å deep.", "slab's_band_edges_from_the_vacuum_eV": {"r²SCAN+rVV10": {"highest_filled": -8.15, "lowest_empty": -1.93}, "HSE06-D3(BJ)": {"highest_filled": -9.09, "lowest_empty": -1.75}}}}, "precursor_on_the_clean_surfaces": {"Mo₂N(001)": {"cell": "1.44 nm², 96 atoms before the gas, 3×3 k-points and 510 eV", "whole_molecule": {"held_by": "4 bonds between its Cl and the face's Mo", "shortest_distances_Å": {"its Cl to the face's Mo": 2.54}, "its_most_stretched_bond": "Hf–Cl, by 8%", "bader_charge_of_the_bound_molecule_e": -0.79, "binding_energy_eV": {"r²SCAN+rVV10": -4.08, "rev-vdW-DF2": -3.54, "optB88-vdW": -3.52, "spread": "0.56 eV (14%)"}, "vibrations": "calculated", "desorption": {"log10_prefactor_per_second_at_250_C": 18.5, "log10_rate_constant_per_second": {"r²SCAN+rVV10": [-28.8, -19.8, -13.6], "rev-vdW-DF2": [-22.4, -14.5, -9.3], "optB88-vdW": [-22.2, -14.4, -9.1], "spread": [6.6, 5.4, 4.5]}}}, "fastest_reaction_by_r²SCAN+rVV10_at_250_C": {"equation": "HfCl₄ → HfCl₃* + Cl*", "doubts": ["Some of these results are doubtful; see the notes after them."], "sort": "scission of its Hf–Cl bond", "lengths_at_its_top_Å": {"Hf–Cl, parting": 4.32}, "bader_charge_of_the_gas's_atoms_at_its_end_e": -0.96, "barrier_eV": {"r²SCAN+rVV10": 0.88, "rev-vdW-DF2": 0.84, "optB88-vdW": 0.84, "spread": "0.04 eV (5%)"}, "top_eV": {"r²SCAN+rVV10": -3.2, "rev-vdW-DF2": -2.69, "optB88-vdW": -2.68, "spread": "0.52 eV (16%)"}, "reaction_energy_eV": {"r²SCAN+rVV10": -3.23, "rev-vdW-DF2": -2.67, "optB88-vdW": -2.65, "spread": "0.58 eV (18%)"}, "vibrations": "calculated", "log10_prefactor_per_second_at_250_C": 13.4, "notes_on_the_results": {"doubts": ["By r²SCAN+rVV10 at 250 °C its product mostly falls back, so its rate rests on the assumed further step, and would be higher if that is quicker, as when its parts move apart on the metal or one of them desorbs.", "Its product is only a shoulder just past the saddle, and no settled form of it was found."]}}, "log10_rate_of_the_fastest_reaction_per_site_per_second": {"r²SCAN+rVV10": [-9.1, -7.2, -5.9], "rev-vdW-DF2": [-9.3, -7.3, -6.0], "optB88-vdW": [-9.3, -7.4, -6.0], "spread": [0.2, 0.2, 0.1]}}, "SiO₂": {"cell": "1.45 nm², 101 atoms before the gas, 1×1 k-points and 540 eV", "whole_molecule": {"held_by": "2 bonds between its Hf and the face's O and 2 hydrogen bonds between its Cl and the face's H", "shortest_distances_Å": {"its Hf to the face's O": 2.32, "its Cl to the face's H": 2.36}, "its_most_stretched_bond": "Hf–Cl, by 6%", "bader_charge_of_the_bound_molecule_e": -0.04, "binding_energy_eV": {"r²SCAN+rVV10": -1.32, "rev-vdW-DF2": -1.03, "optB88-vdW": -1.28, "HSE06-D3(BJ)": -1.36, "ωB97M-V": -1.44, "spread": "0.41 eV (31%)"}, "vibrations": "calculated", "desorption": {"log10_prefactor_per_second_at_250_C": 17.4, "log10_rate_constant_per_second": {"r²SCAN+rVV10": [3.0, 5.7, 7.6], "rev-vdW-DF2": [6.4, 8.5, 9.9], "optB88-vdW": [3.5, 6.2, 8.0], "HSE06-D3(BJ)": [2.5, 5.4, 7.3], "ωB97M-V": [1.6, 4.6, 6.7], "spread": [4.8, 3.9, 3.2]}}}, "fastest_reaction_by_r²SCAN+rVV10_at_250_C": {"equation": "O–H* + HfCl₄ → O–HfCl₃* + HCl", "sort": "exchange of its Cl with the face's O–H", "lengths_at_its_top_Å": {"O–H, parting": 1.39, "H–Cl, forming": 1.43, "Hf–O, forming": 2.1}, "barrier_eV": {"r²SCAN+rVV10": 0.59, "rev-vdW-DF2": 0.57, "optB88-vdW": 0.59, "HSE06-D3(BJ)": 0.63, "ωB97M-V": 0.72, "spread": "0.15 eV (25%)"}, "top_eV": {"r²SCAN+rVV10": -0.73, "rev-vdW-DF2": -0.47, "optB88-vdW": -0.69, "HSE06-D3(BJ)": -0.73, "ωB97M-V": -0.72, "spread": "0.26 eV (36%)"}, "reaction_energy_with_the_by_product_in_the_gas_eV": {"r²SCAN+rVV10": -0.56, "rev-vdW-DF2": -0.43, "optB88-vdW": -0.59, "HSE06-D3(BJ)": -0.66, "ωB97M-V": -0.67, "spread": "0.24 eV (43%)"}, "desorption_barrier_of_the_by_product_eV": {"r²SCAN+rVV10": 0.5, "rev-vdW-DF2": 0.4, "optB88-vdW": 0.49, "HSE06-D3(BJ)": 0.43, "ωB97M-V": 0.49, "spread": "0.10 eV (20%)"}, "vibrations": "calculated", "log10_prefactor_per_second_at_250_C": 12.5}, "log10_rate_of_the_fastest_reaction_per_site_per_second": {"r²SCAN+rVV10": [4.2, 4.1, 4.0], "rev-vdW-DF2": [4.1, 3.7, 3.1], "optB88-vdW": [4.2, 4.1, 4.0], "HSE06-D3(BJ)": [4.2, 4.1, 4.0], "ωB97M-V": [4.1, 4.1, 4.0], "spread": [0.1, 0.4, 0.9]}}}, "comparison": {"about": "These are calculated steps on ideal slabs, and no forecast of whether or where a film grows, even where the methods agree. A rule that we built on such steps called 22 of 50 published cases of selective deposition rightly (44%), where always saying “no selectivity” gets 25. What follows comes from the same states as the rates above. The precursor's uptake is how often an empty site gains it for at least a second. Where the bound molecule stays that long, every collision is assumed to count, less any that a calculated saddle before that state turns back. Otherwise it's the collisions times the chance of its likeliest reaction that leaves its central atom there. It has a range where a product can fall back or carry that atom off, or where the whole molecule, if it ignored its neighbours, would fill most sites but leaves within a second, as the further step that uses that state up takes a second or no time. Where r²SCAN+rVV10 has a by-product leave within that second, its calculated exit is the further step, and gives no range.", "log10_of_the_precursor's_uptake_on_Mo₂N(001)_over_that_on_SiO₂": {"r²SCAN+rVV10": [0.0, 0.0, 0.0], "rev-vdW-DF2": [0.1, 0.4, 1.0], "optB88-vdW": [0.0, 0.0, 0.1], "spread": [0.1, 0.4, 1.0]}, "at_250_C": "By r²SCAN+rVV10, on Mo₂N(001) the precursor binds by 4.1 eV and stays, and is assumed to be taken up at every collision, which is an upper limit, as any barrier on its way in is left out. On SiO₂ the precursor is taken up by reacting (O–H* + HfCl₄ → O–HfCl₃* + HCl), at about 10^4 s⁻¹. Its calculated uptake is within tenfold on the two by all 3 methods. It's over 1 s⁻¹ on both by all 3 methods."}, "run_times": {"about": "Measured hours of all the calculations that this pair draws on, most of which other records share. A card is a GPU.", "programs": ["dft", "dft", "PET-MAD-S 1.6.0", "dft-python", "simple-dftd3 1.7"], "r²SCAN+rVV10": {"core_hours": 1102.13}, "rev-vdW-DF2": {"core_hours": 22.32}, "optB88-vdW": {"core_hours": 31.59}, "HSE06-D3(BJ)": {"core_hours": 0.09, "card_hours": 0.02}, "ωB97M-V": {"core_hours": 0.2, "card_hours": 0.05}, "searches, and other runs": {"core_hours": 207.51, "card_hours": 0.03}}}